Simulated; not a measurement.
{"material": "amorphous SiO₂/largely crystalline HfO₂ with an oxide layer of 75% Tc and 25% Na", "family": "dipole layers between amorphous silica and largely crystalline hafnia", "design": {"dopant": "Na", "codopant": "Tc", "share": 75}, "added_cations_1e14_per_cm2": {"Na": 1.81, "Tc": 5.44}, "method": "Learned potentials made this structure. NEP89 quenched the two films, and PET-MAD relaxed them, and then, with every mass set to 25 u, melted the middle of the stack at 5000 K, held it at 3200 K for 4.5 ps, cooled it to 1400 K in 9 ps and then to 100 K, and relaxed it. r²SCAN at 500 eV (PAW, Γ point, dipole correction) then relaxed it for up to 12 steps, towards 0.12 eV/Å. Atoms tagged 0 stayed where the potentials put them, and those tagged 2 moved as one body. The undoped stacks' and crystalline oxides' values were calculated beforehand in the DFT code, with the same PAW files. A threshold shift is the vacuum step of a blank, which is the same stack with a layer of HfO₂, less this stack's. In trials with Tc alone, no chain of bonds joined the silica to the hafnia in 8 of 11 cells. The shift of such a cell is that of two separate faces with the oxide between them, and not of a bonded gate stack.", "check_against_measurements": "This method missed its check: for six elements, differences between mean shifts were 0.32 V off, where 0.25 was allowed and predicting no change gives 0.44. That supports a large change's direction, and not its size. The other quantities are unchecked. No measured shift was compared for Na. No measured shift was compared for Tc.", "limits": "There is no silicon channel, gate metal or fixed charge, and the layer was put at the interface by hand. The potentials have no explicit long-range electrostatics. PET-MAD's energies favour large dipoles more than r²SCAN's do, so it probably exaggerates differences between layers. The slab's free faces can set its gap. The melt's height is fixed by an assumed volume for each oxide, which the added thickness mostly repeats.", "note": "This is one small glass. Its step scatters from glass to glass by 0.6 to 1.2 V, depending on the layer, so only the mean of many is a prediction. A state's shares are as the DFT code divides it among the atoms, and another division would give other shares.", "zero_of_the_shifts": "The blank only adds HfO₂ to HfO₂, which should shift nothing, yet its vacuum step lies 0.26 ± 0.05 V from that of the stack with no layer, for an unknown cause. So the zero of these shifts is unsure by about that much, and those from the blank were mostly more negative than the measured ones.", "r2SCAN": {"vacuum_step_hafnia_less_silica_eV": -1.274, "slab_gap_eV": 0.214, "highest_filled_state_shares": {"Si": 0.05, "O": 0.94, "Hf": 0.0, "Tc": 0.0, "Na": 0.01}, "lowest_empty_state_shares": {"Si": 0.0, "O": 0.47, "Hf": 0.03, "Tc": 0.5, "Na": 0.0}, "threshold_shift_V": -0.253, "largest_force_left_eV_per_angstrom": 0.354, "dopants": {"Na": {"effective_coordination_number": 4.3, "oxygen_bond_angstrom": 2.417, "share_of_its_oxygens_on_Si": 0.55, "share_of_its_oxygens_on_Hf": 0.27}, "Tc": {"effective_coordination_number": 4.21, "oxygen_bond_angstrom": 1.74, "share_of_its_oxygens_on_Si": 0.0, "share_of_its_oxygens_on_Hf": 0.58}}, "Si_O_Si_bridges": 47, "oxygens_on_one_Si": 2, "O_O_bonds": 0}, "structure_from_the_learned_potentials": {"cell_angstrom": [10.5, 10.5, 32.0], "elements": "Si Si O O Si O Si O Si Si O O O O O O Si O O Si O O Si O O O O O Si O O O O Si O O Si Si O O Si O Si Si O O Si Si O O O O O O Si O O O O O O O Si O O Si O Si Si O O Si O O O Hf Hf O Hf Hf O Hf Hf O O O O O O Hf O O O O O O O O O Hf Hf O O O Hf Hf O O O Hf O O O O Hf O Hf O O Hf Hf O Hf Hf Hf Hf O O O O O Hf O Hf O O O O O Hf O O O Hf O O Tc Na O O Tc O O O O Tc O Na O O O O O O O O O Tc O Tc O O Tc O", "tags": "101011110001111000100001101100000001100111100011101010011100011000010001112212221112122122111221222121121112122221211122121121211122221121211122111111111111111111111111111111", "positions_angstrom": [[0.754, 4.124, 12.224], [3.743, 7.962, 6.507], [9.511, 7.931, 13.234], [6.683, 7.696, 8.402], [9.227, 6.577, 12.354], [1.228, 7.793, 9.841], [6.13, 9.629, 12.462], [2.717, 5.616, 9.545], [7.82, 4.75, 7.56], [2.595, 2.684, 7.837], [5.491, 1.182, 6.674], [2.359, 0.835, 12.879], [3.404, 3.683, 17.596], [4.991, 0.135, 13.083], [6.089, 9.967, 10.822], [7.615, 5.301, 9.079], [2.109, 6.927, 8.817], [10.08, 1.79, 8.673], [6.064, 6.714, 10.786], [6.416, 6.373, 9.287], [4.412, 10.348, 8.636], [3.906, 3.559, 8.156], [4.159, 0.345, 7.099], [7.681, 9.932, 12.87], [5.79, 8.083, 12.875], [9.396, 4.462, 7.397], [4.205, 2.792, 12.951], [4.156, 1.186, 10.893], [6.806, 7.455, 6.79], [1.114, 6.364, 7.685], [6.284, 1.548, 9.17], [2.072, 2.208, 9.273], [2.573, 7.153, 5.655], [4.028, 4.717, 9.277], [5.128, 5.672, 8.624], [0.387, 3.686, 10.657], [10.101, 8.156, 9.977], [6.64, 1.864, 7.605], [7.368, 5.939, 6.535], [2.348, 4.573, 12.362], [0.749, 1.156, 12.696], [10.258, 5.329, 12.694], [9.059, 9.442, 13.693], [9.496, 8.738, 6.862], [3.752, 9.564, 6.207], [1.523, 3.654, 7.163], [3.902, 1.236, 12.514], [0.59, 2.238, 9.909], [4.425, 4.106, 10.711], [0.493, 5.216, 5.467], [7.665, 6.126, 12.751], [6.892, 3.44, 7.327], [0.536, 2.745, 13.11], [9.544, 8.254, 8.424], [1.056, 6.641, 6.093], [9.398, 6.861, 10.766], [9.75, 9.433, 10.775], [0.415, 1.166, 11.095], [3.296, 7.754, 8.072], [2.926, 1.389, 6.946], [8.011, 1.134, 7.207], [10.236, 0.107, 13.443], [3.958, 4.265, 12.265], [10.473, 7.84, 5.91], [5.292, 7.533, 6.175], [9.605, 1.288, 7.179], [10.063, 10.273, 6.797], [5.21, 0.498, 9.889], [0.107, 3.94, 6.459], [7.954, 8.522, 6.32], [10.096, 2.412, 6.071], [6.129, 6.549, 12.382], [3.308, 5.742, 22.641], [0.512, 9.296, 22.87], [2.023, 4.01, 24.716], [8.743, 0.508, 26.098], [7.042, 2.061, 21.12], [4.742, 7.514, 24.522], [3.496, 0.511, 26.107], [6.157, 2.26, 24.997], [5.841, 5.802, 22.774], [7.895, 9.242, 17.137], [1.885, 2.377, 21.289], [9.994, 4.013, 24.511], [0.638, 2.29, 22.934], [9.993, 0.511, 24.515], [4.792, 2.264, 26.474], [6.082, 9.346, 22.814], [4.742, 0.514, 24.519], [0.91, 5.761, 24.997], [0.673, 5.772, 22.915], [9.802, 0.041, 17.647], [8.677, 2.457, 22.181], [9.991, 7.512, 24.512], [2.022, 7.513, 24.717], [5.9, 2.181, 22.84], [10.04, 2.263, 26.472], [7.6, 9.262, 26.521], [7.6, 5.756, 26.526], [5.448, 7.585, 18.957], [6.157, 9.261, 24.999], [8.631, 5.71, 22.522], [8.344, 7.667, 20.999], [2.35, 2.261, 26.533], [9.979, 7.536, 22.348], [9.949, 0.507, 22.299], [3.279, 3.919, 20.799], [2.351, 9.261, 26.532], [6.446, 7.966, 17.152], [3.495, 7.511, 26.109], [7.272, 0.51, 24.706], [4.742, 4.018, 24.522], [2.022, 0.511, 24.719], [3.478, 9.232, 22.443], [0.909, 2.26, 25.001], [5.937, 7.743, 21.014], [7.124, 5.892, 21.126], [2.506, 0.896, 17.782], [10.041, 9.257, 26.472], [8.746, 7.507, 26.098], [9.86, 4.136, 22.44], [7.599, 2.258, 26.52], [4.457, 0.422, 22.438], [4.366, 7.466, 22.335], [0.908, 9.26, 25.0], [2.036, 5.777, 21.004], [7.272, 4.011, 24.707], [3.293, 0.891, 20.479], [6.589, 6.027, 19.183], [0.685, 7.204, 20.858], [7.269, 7.509, 24.714], [3.495, 4.011, 26.108], [10.041, 5.758, 26.469], [8.745, 4.008, 26.096], [7.097, 9.138, 19.358], [5.043, 1.579, 18.414], [4.792, 5.762, 26.483], [5.861, 0.37, 20.921], [2.349, 5.761, 26.528], [4.568, 4.001, 22.35], [3.706, 6.955, 20.4], [7.758, 2.5, 19.064], [4.794, 9.263, 26.478], [6.155, 5.758, 25.005], [8.566, 9.315, 22.599], [6.27, 3.398, 16.534], [2.867, 5.272, 17.507], [6.625, 5.638, 16.851], [1.299, 9.119, 19.102], [4.256, 9.388, 18.585], [0.337, 9.145, 17.725], [0.77, 4.053, 21.006], [4.244, 6.376, 17.615], [8.674, 4.593, 17.348], [3.367, 2.174, 22.675], [3.78, 0.539, 18.804], [0.618, 0.922, 20.803], [8.375, 0.486, 10.614], [9.524, 7.943, 17.733], [8.606, 9.327, 15.257], [4.978, 5.45, 12.853], [7.015, 0.571, 16.894], [2.076, 5.479, 16.04], [4.607, 1.384, 15.605], [1.769, 5.591, 18.814], [7.017, 1.872, 14.413], [10.477, 3.001, 18.61], [8.969, 3.717, 18.761], [8.335, 0.355, 20.872], [6.21, 1.817, 15.888], [1.31, 8.957, 16.367], [8.869, 4.713, 20.212], [7.274, 9.288, 21.256], [6.214, 3.946, 21.027]]}, "structure_after_r2SCAN": {"cell_angstrom": [10.5, 10.5, 32.0], "elements": "Si Si O O Si O Si O Si Si O O O O O O Si O O Si O O Si O O O O O Si O O O O Si O O Si Si O O Si O Si Si O O Si Si O O O O O O Si O O O O O O O Si O O Si O Si Si O O Si O O O Hf Hf O Hf Hf O Hf Hf O O O O O O Hf O O O O O O O O O Hf Hf O O O Hf Hf O O O Hf O O O O Hf O Hf O O Hf Hf O Hf Hf Hf Hf O O O O O Hf O Hf O O O O O Hf O O O Hf O O Tc Na O O Tc O O O O Tc O Na O O O O O O O O O Tc O Tc O O Tc O", "tags": "101011110001111000100001101100000001100111100011101010011100011000010001112212221112122122111221222121121112122221211122121121211122221121211122111111111111111111111111111111", "positions_angstrom": [[0.81, 4.105, 12.188], [3.743, 7.962, 6.507], [9.598, 7.857, 13.14], [6.683, 7.696, 8.402], [9.263, 6.509, 12.288], [1.229, 7.812, 9.832], [6.211, 9.637, 12.411], [2.713, 5.614, 9.546], [7.82, 4.75, 7.56], [2.595, 2.684, 7.837], [5.491, 1.182, 6.674], [2.491, 0.844, 12.844], [4.015, 4.347, 17.172], [5.129, 0.185, 13.068], [6.093, 9.926, 10.774], [7.615, 5.301, 9.079], [2.109, 6.927, 8.817], [10.08, 1.79, 8.673], [6.082, 6.738, 10.783], [6.416, 6.373, 9.287], [4.412, 10.348, 8.636], [3.906, 3.559, 8.156], [4.159, 0.345, 7.099], [7.778, 9.936, 12.73], [5.875, 8.102, 12.881], [9.396, 4.462, 7.397], [4.285, 2.826, 12.937], [4.221, 1.22, 10.881], [6.806, 7.455, 6.79], [1.114, 6.364, 7.685], [6.284, 1.548, 9.17], [2.072, 2.208, 9.273], [2.573, 7.153, 5.655], [4.028, 4.717, 9.277], [5.128, 5.672, 8.624], [0.395, 3.68, 10.636], [10.098, 8.124, 9.975], [6.64, 1.864, 7.605], [7.368, 5.939, 6.535], [2.391, 4.575, 12.33], [0.9, 1.156, 12.61], [10.288, 5.278, 12.669], [9.235, 9.437, 13.379], [9.496, 8.738, 6.862], [3.752, 9.564, 6.207], [1.523, 3.654, 7.163], [4.025, 1.268, 12.5], [0.601, 2.242, 9.887], [4.462, 4.122, 10.703], [0.493, 5.216, 5.467], [7.698, 6.107, 12.713], [6.892, 3.44, 7.327], [0.638, 2.719, 13.059], [9.544, 8.254, 8.424], [1.056, 6.641, 6.093], [9.429, 6.783, 10.702], [9.702, 9.353, 10.85], [0.512, 1.13, 11.03], [3.296, 7.754, 8.072], [2.926, 1.389, 6.946], [8.011, 1.134, 7.207], [10.434, 0.057, 13.282], [4.007, 4.285, 12.253], [10.473, 7.84, 5.91], [5.292, 7.533, 6.175], [9.605, 1.288, 7.179], [10.063, 10.273, 6.797], [5.228, 0.487, 9.875], [0.107, 3.94, 6.459], [7.954, 8.522, 6.32], [10.096, 2.412, 6.071], [6.165, 6.564, 12.371], [4.388, 6.568, 22.42], [1.666, 10.116, 22.625], [3.172, 4.849, 24.466], [9.891, 1.348, 25.848], [8.107, 2.929, 20.888], [5.89, 8.353, 24.273], [4.645, 1.35, 25.858], [7.306, 3.099, 24.748], [6.941, 6.681, 22.496], [8.624, 9.941, 16.819], [2.943, 3.209, 21.034], [11.142, 4.852, 24.262], [1.753, 3.109, 22.689], [11.141, 1.35, 24.266], [5.941, 3.103, 26.224], [7.282, 10.2, 22.475], [5.89, 1.353, 24.27], [2.058, 6.6, 24.748], [1.781, 6.593, 22.653], [10.588, 0.682, 17.018], [9.756, 3.33, 21.937], [11.139, 8.351, 24.263], [3.171, 8.352, 24.468], [6.997, 3.022, 22.611], [11.189, 3.102, 26.222], [8.749, 10.101, 26.272], [8.748, 6.596, 26.277], [6.08, 8.144, 18.716], [7.305, 10.1, 24.75], [9.721, 6.529, 22.145], [9.36, 8.499, 20.675], [3.498, 3.1, 26.283], [11.063, 8.355, 22.093], [11.09, 1.307, 22.086], [4.314, 4.773, 20.56], [3.499, 10.1, 26.282], [7.138, 8.766, 17.103], [4.643, 8.35, 25.86], [8.42, 1.35, 24.456], [5.891, 4.857, 24.272], [3.17, 1.35, 24.47], [4.644, 10.076, 22.24], [2.058, 3.099, 24.752], [6.922, 8.595, 20.65], [8.134, 6.714, 20.79], [3.414, 1.578, 17.622], [11.19, 10.096, 26.222], [9.894, 8.346, 25.849], [10.926, 4.946, 22.227], [8.747, 3.097, 26.271], [5.558, 1.302, 22.184], [5.45, 8.282, 22.106], [2.057, 10.099, 24.751], [3.018, 6.554, 20.815], [8.421, 4.85, 24.458], [4.322, 1.715, 20.263], [7.383, 6.718, 18.919], [1.684, 8.008, 20.573], [8.417, 8.348, 24.464], [4.643, 4.85, 25.859], [11.189, 6.597, 26.219], [9.894, 4.847, 25.847], [8.279, 10.175, 19.171], [5.974, 2.342, 18.095], [5.94, 6.6, 26.234], [6.899, 1.29, 20.636], [3.497, 6.6, 26.279], [5.623, 4.839, 22.118], [4.613, 7.759, 20.178], [8.743, 3.28, 18.832], [5.942, 10.102, 26.228], [7.303, 6.597, 24.755], [9.767, 10.08, 22.286], [7.033, 4.054, 15.873], [3.568, 5.961, 17.2], [7.402, 6.348, 16.49], [1.934, 9.954, 18.81], [5.229, 10.143, 18.484], [1.08, 9.795, 17.378], [1.751, 4.84, 20.728], [5.025, 6.976, 17.293], [9.414, 5.308, 16.932], [4.459, 3.037, 22.426], [4.75, 1.305, 18.582], [1.658, 1.772, 20.536], [8.406, 0.472, 10.461], [10.232, 8.64, 17.501], [8.917, 9.486, 14.985], [5.005, 5.481, 12.847], [7.856, 1.305, 16.409], [2.689, 6.303, 15.816], [5.282, 1.93, 15.432], [2.635, 6.326, 18.607], [7.424, 2.295, 13.781], [11.4, 3.909, 18.155], [9.864, 4.539, 18.361], [9.387, 1.214, 20.751], [6.896, 2.421, 15.384], [2.15, 9.404, 16.143], [9.83, 5.638, 19.719], [8.417, 10.109, 20.931], [7.26, 4.786, 20.806]]}, "run_times": ["melt and quench of 2 cells with the learned potential PET-MAD, 64 runs (174 atoms): 2,402 to 5,936 s each on 4 vCPUs (AMD EPYC, Intel Xeon).", "r²SCAN relaxation, 128 runs (174 atoms): 200 to 1,229 s each on 16 vCPUs (AMD EPYC, Intel Xeon).", "HSE06 single point, 3 runs (174 atoms): 1,116 to 1,695 s each on 16 vCPUs (Intel Xeon)."]}